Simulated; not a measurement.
{"formula": "Bi3TiSbO9", "space_group": "P2_1", "property": "refractive index and optical absorption", "method": {"name": "r²SCAN by independent particles, moved to HSE06's gap, without excitons, local fields, phonons or spin–orbit coupling", "program": "dft", "known_error": "In our tests on 54 crystals with direct gaps over 1.2 eV, it missed the refractive index measured below the gap by 3% on average, while Abbe numbers were about a quarter too high, and absorption near the edge was often only half the measured."}, "notes": ["If p, d or f levels of Bi and Sb form a band edge, spin–orbit coupling mixes them, which can brighten a weak or forbidden transition, though not one that parity forbids, and can shrink the spread between polarisations.", "The onsets share the error of HSE06's gap. In our tests on 35 oxides of early transition metals to which it gave over 4 eV, HSE06's gap was always wider than the measured one, mostly an edge of absorption, by 1.0 eV on average.", "Coordinates of k are in the reciprocal axes of the conventional cell.", "The remaining notes are on the crystal's structure and ground state.", "With spin–orbit coupling a gap in r²SCAN is usually too narrow, so it needn't be nearer the real one than the gap without."], "caution": "Some of these results are doubtful; see the notes after them.", "structure": {"cell": {"a": 5.4, "b": 5.434, "c": 12.973, "beta": 101.4}, "sites": [["Bi", "2a", 0.0239, 0, 0.1008], ["Bi", "2a", 0.2469, 0.9896, 0.492], ["Bi", "2a", 0.4333, 0.008, 0.8992], ["Ti", "2a", 0.1602, 0.4402, 0.3179], ["Sb", "2a", 0.333, 0.4313, 0.6692], ["O", "2a", 0.0296, 0.2045, 0.632], ["O", "2a", 0.0315, 0.4368, 0.1838], ["O", "2a", 0.0887, 0.7047, 0.6287], ["O", "2a", 0.2401, 0.2324, 0.9987], ["O", "2a", 0.2579, 0.7311, 0.9997], ["O", "2a", 0.3252, 0.4037, 0.5105], ["O", "2a", 0.349, 0.4328, 0.8182], ["O", "2a", 0.3604, 0.1274, 0.333], ["O", "2a", 0.4618, 0.6231, 0.3266]], "relaxed_in": "r²SCAN", "starting_structure": "a guess, made by putting other elements into another crystal's structure, and relaxing or resizing it with learned potentials"}, "values": {"refractive_index_at_long_wavelengths": 2.28, "electronic_permittivity": 5.18, "refractive_index_at_589_nm": 2.35, "refractive_index_at_589_nm_by_polarisation": {"at 8° from c": 2.33, "along b": 2.34, "nearly perpendicular to the bc plane": 2.37}, "birefringence_at_long_wavelengths": 0.034, "birefringence_at_589_nm": 0.039, "abbe_number": 25, "onset_of_direct_absorption_at_1_per_μm_eV": 4.45, "onset_above_band_gap_eV": 0.12, "onset_of_direct_absorption_at_10_per_μm_eV": 4.56, "direct_absorption_at_589_nm_per_μm": 0, "efficiency_of_an_ideal_solar_cell_0.5_μm_thick_by_direct_absorption_percent": 0.0}, "ground_state": {"method": "r²SCAN", "program": "dft", "energy_above_hull_meV_per_atom": 5, "magnetic_order": "none"}, "notes_on_the_results": {"notes": ["Every transition is moved up by 0.98 eV, which makes the least direct gap 4.42 eV, as in HSE06. The band gap in HSE06 is 4.33 eV, and without phonons nothing is absorbed between the two.", "The transition across r²SCAN's least direct gap, at a point near k = (0.02, 0.39, −0.5), is weak: its Kane energy 2|p|²/m is 0.11 eV, as a mean over polarisations. The first transition at that point whose mean Kane energy is 1 eV or more lies 1.16 eV higher.", "Some polarisation reaches 1 per μm at 4.43 eV, and at 4.51 eV all of them do, a spread of 0.08 eV. The first polarisation lies along b and the last at 27° from c, 90° apart.", "Up to 11 eV, the mean ε₂, smoothed, has a peak of 8.1 at 8.3 eV.", "Spin–orbit coupling, which is left out, narrows the least direct gap by 0.43 eV, and may move the onsets by as much.", "The remaining notes are on the crystal's structure and ground state.", "Without spin–orbit coupling, a wide gap in r²SCAN of an oxide of Bi is typically within about 10% of the measured edge of absorption."]}, "run_times": {"this_property": ["HSE06 single point with band energies (28 atoms, 18 k-points, bands at 11 k-points): 1.8 min on 16 vCPUs (AMD EPYC).", "r²SCAN single point with independent-particle optics (28 atoms, 50 k-points, 92 empty bands): 20 min on 4 vCPUs (AMD EPYC).", "r²SCAN single point with independent-particle optics (28 atoms, 50 k-points, 1 k-point for the optics, 54 empty bands): 44 s on 16 vCPUs (AMD EPYC).", "Together these used 2.0 vCPU-hours."]}}